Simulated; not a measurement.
{"film": "Cu", "face": "Cu(111)", "precursor": "Cu(P(CH3)3)Cp", "co_reactants": ["O3"], "abbreviations": {"CpH": "cyclopentadiene, C5H6", "Cp": "cyclopentadienyl, C5H5"}, "about": "A calculated cycle of thermal atomic layer deposition (ALD), in growth on one face of the film itself, so it says nothing of nucleation on another material. Its values are calculated, and use a measurement only where they say so. The precursor and the process may never have been tried, and volatility wasn't calculated. * marks an adsorbed species, (g) a gas and (s) a solid. Formulas show which atoms are joined, and no multiple bonds.", "caveat": "In rev-vdW-DF2's tests of this slab with Cl, CO and an adatom, a finer k-mesh than the energies' moved an energy of adsorption by up to 0.02 eV (1.4%), a wider cell (where the site was the same) by 0.03 eV (2.2%), and more held layers by 0.04 eV (3.0%), where the percentages are of those energies' mean size.", "series": ["Thermal ALD on Cu(111) with O3, in which the metal's precursor changes", "Thermal ALD on Cu(111) from Cu(P(CH3)3)Cp, in which the co-reactant changes", "Thermal ALD from Cu(P(CH3)3)Cp and O3, in which the film or its face changes"], "conditions": "Cu(P(CH3)3)Cp at 10 Pa for 2 s, then O3 at 100 Pa for 10 s, each followed by 5 s in vacuum.", "method": {"slab": "The slab was cut from the crystal at rev-vdW-DF2's lattice (a = 3.608 Å), and is 6.2 Å thick, with its lowest 50% of atoms held.", "dft": "Plane-wave PAW DFT in our DFT code. Each adsorbed fragment and each step was calculated alone on a slab about 11 to 14 Å wide. Learned potentials proposed poses and paths, and rev-vdW-DF2 gave the structures and the adsorbates' harmonic vibrations. r²SCAN+rVV10, optB88-vdW and RPBE are single points on those. optB88-vdW is close kin to rev-vdW-DF2, so their agreement shows little. RPBE has no dispersion, and can leave a molecule unbound on those structures, which acts as a false barrier to its landing, so its kinetics means little for bulky precursors.", "network": "The steps were listed by rule: the loss of each ligand, the scissions of small fragments, chosen transfers of H and of ligands, and the ways to volatile products. A step outside that list may be faster. A metal complex or silane that any of our cycles doses is taken only in the pose in which it lands, even where a step makes it on the face. Some have a form that is lower by 0.2 to about 2 eV, so such a step can be far too slow. A larger ligand breaks down only by the one or two routes that a rough search with the learned potential PET-MAD found easiest, and takes H in one order. That choice matters: for one Ru precursor, adding other cycles' carbon fragments cut the growth 7 to 600 times, and the precursor's own deposition thousands of times.", "rates": "Harmonic transition-state theory, on the adsorbates' own modes less a saddle's lowest, with those under 50 cm⁻¹ raised to that, and ideal gases with their full entropy. There's no tunnelling, and equivalent paths count once. Diffusion and a molecule's landing in its adsorbed state are assumed to have no barrier. An atom joins or leaves a solid, with no barrier, as a bare adatom. On a flat face a lone one usually lies well above the solid, so the last ligand may leave more easily at a real step or island. A metal atom can also do so with one of the face's O, as at a kink, and in a further run with one halogen. Either can give etching, which may or may not be real. Where DFT's layers of a compound film's own elements, or of Al or Zn, gather into islands, atoms also pass straight between those and the solids, which can speed etching as well as growth, though a step's values are a lone adatom's. Other atoms first have to leave theirs.", "simulation": "Our own mean-field rate equations, with 15 sites a nm² and nothing fitted to measurements, ran from the clean face for up to 100 cycles. Residues can go on building up for thousands, so even a growth that isn't marked as still changing may later fall, or stop. By-products never return, one with a metal, Si or B but no C or H leaves no faster than its vapour pressure in that functional allows (where it isn't also a reactant, and the calculated solids and 100 Pa of O2 can make it up; RPBE's is often many powers of ten above the others', and can give false etching), and the face keeps its structure. In a cycle, residues stay on top and block the face, and a solid that their chemical potentials favour is only noted. The precursor was also run by itself, on the steps that all its cycles on this face share, and once more with its metal's carbides, nitrides, oxides and phosphides free to grow and one atomic layer of the film within reach. Any carbon of its own can also become graphite, with no barrier, in a third such run, and in no other. In those three its own O, and its N except on a nitride, are crowded as its other fragments are. No other solid has a surface of its own, so the model can miss the growth of an oxide that ends a real window. The cycles ended sooner only where they repeated exactly, or were very slow to integrate. Any others are marked as still changing if their deposit varied by over 5% plus 0.005 atoms a nm² in the last 30, unless they swing. A swing's mean can depend on the time steps. Bare foreign adatoms that are under 1e-20 a site name no solid, unless the face also holds islands of them, or bare carbon chains.", "crowding": "A fragment's binding weakens as in DFT's layers of it, or of one with the same two or more atoms other than H, and steeply beyond the densest, which a small cell can make too sharp for a large ligand. Any other, and NH3, is raised by the layer's spreading pressure times its van der Waals footprint, and if it's volatile by at most its binding. Any attraction in DFT's layers is left out, unless single atoms gather into islands. A gas with a calculated vapour pressure counts as volatile above 1e-4 Pa, a sharp switch that can itself start or stop the growth. Only this cycle's own layers lend their curves, so another cycle on this face may crowd the same fragment differently. A molecule that may lie on top of the layer takes almost no room, so one that evaporates slowly can pile up past a layer. A metal complex's saddle is raised as its reactants are, and any other by the mean of its two sides. There are no hydrogen bonds between unlike species, so NH3 and H2O are hindered too much. In 5678 of our rev-vdW-DF2 calculations of a fragment or a saddle in a layer of another, made after this rule was chosen, the mean rise was 0.52 eV, and 0.80 eV by this rule, whose mean error was 0.50 eV (77% of the rises' mean size). 40% of those layers were of O, CO, Cl or F, and 75% on pure metals. A full layer can jam, since a step's products need their whole size in it, which can give a false lack of growth. Growth can be very sensitive to those sizes: making one residue 7% smaller cut one cycle's a hundredfold, and giving fragments that differ only in H their own sizes, in place of one, moved some onsets by over 200 K, in several functionals alike. The model also assumes that H crowds only H, that bare metal atoms crowd only each other, that a co-reactant's own O, N, halogen, Si, B, Al or Zn species crowd only each other (but for O beside a halide or oxide precursor), and that all the rest crowd each other. In DFT's layers those groups do crowd each other. The assumption stands in for a real layer's defects and for reactions on top of it, so the groups' amounts can add up to more than a real face holds. One further run has a single group. Where a layer was calculated in two cells, and its lone fragment binds more strongly in the wider one than in the narrower, that gain is left out, as is any smaller repulsion."}, "checks_against_measurements": ["This model missed our pass mark against published processes (70% of each outcome right, and temperatures within 50 K, better than guessing their median and 75% in order). So did an earlier version, whose cases guided its changes. It ran at its own doses, on flat faces, and is fitted to no case, but wasn't built blind to any. Growth counted, self-limited or not, at any temperature that the paper tried, unless one foreign solid stayed favoured. The figures are rev-vdW-DF2's. Its new cases are too few for a pass. Of 6 processes that grew the metal, it grew it in 3, but all of those are just old cases with one more dose. In 6 that grew an oxide or a nitride, it grew no metal, but nothing else either. For 7 precursors, its temperatures of decomposition were a mean 219 K from the published ones (42% of the absolute temperature; +162 K with its sign), or 120 K (23%; +40 K) if their carbon can become graphite, against 85 K for guessing their median. Many of the published ones are only upper bounds, and one is disputed. On the old cases, which are no test of the changes, it grew the metal in 19 of the 24 that did (RPBE in 4, and rev-vdW-DF2 in 2 if every adsorbate crowds every other), and wrongly in 3 of the 11 that didn't. It was off by 78 K (16%; +58 K) in 18 lowest reported temperatures of growth, against 47 K for guessing, and by 267 K (50%; +255 K) in 8 of decomposition, or 126 K (24%; +37 K) with graphite, against 86 K. Temperatures outside 50 to 650 °C count as those ends, and without graphite 9 of the 15 precursors didn't decompose below 650 °C. Most of the processes that grew the metal burn the ligands of Ru, Rh or Ir, and none confirms the model's growth from a chloride, or of a silicide or an aluminide.", "The model also missed our pass mark on published processes for Co, Cu, Ni, Pt, W and four nitrides, with no silicide or aluminide among them. They were listed beforehand, but the model was then changed after runs on closely related cycles, and a few weren't calculated. In rev-vdW-DF2 it grew the metal in 13 of 15 that did (7 if every adsorbate crowds every other, and 4 in RPBE), though two of those were only a Cu precursor's own decomposition. The count stayed at 13 until more of nitrogen's steps were added, which made it 14, but that came after these results had been seen, so the gain is no test. It grew the metal in just 2 of 12 more that had been set aside as poorer tests. It grew a conducting nitride in 2 of 10 that did, and only from 450 °C. Of 28 that gave an oxide, another nitride or nothing, it wrongly grew the conductor in 11 (4 with that crowding), and nothing in 14. With O₂ or O₃ as the only co-reactant, all 12 processes of Co, Cu, Ni and W really gave oxides, but it gave the metal in 7. It was off by a mean 122 K (23% of the absolute temperature; +89 K with its sign) in 11 lowest reported temperatures of growth, most of all on the nitrides, against 79 K for guessing their median. In 11 temperatures of decomposition, many only bounds and none on Cu or Ni, it was off by 264 K (51%; +264 K), or 135 K (26%; +84 K) with graphite, against 66 K. Those figures count as 650 °C the 2 that didn't grow below that, and the 7 that didn't decompose (1 with graphite).", "Against the tabulated enthalpies of 26 whole reactions of 12 precursors (halides, carbonyls and RuO₄), for each molecule of precursor, the mean absolute error was 1.57 eV (47% of the mean size) in rev-vdW-DF2, 1.59 (47%) in r²SCAN+rVV10, 1.94 (57%) in optB88-vdW and 1.76 (52%) in RPBE. Every one was too far uphill in every method, so the methods' spread doesn't show this error. VASP repeated three of them in all but RPBE, and was a further 0.05 to 0.36 eV uphill (2% to 13% of the error). In rev-vdW-DF2, 93 differences between them of over 0.3 eV (5.1 on average) were 15% off, and 95% had the right sign. So rev-vdW-DF2 missed our pass mark (0.5 eV and 15%). For 3 that burn two precursors' ligands, the mean absolute error was 5.53 eV (8.9% of the mean size) in rev-vdW-DF2, 4.46 (7.1%) in r²SCAN+rVV10, 5.67 (9.1%) in optB88-vdW and 4.88 (7.8%) in RPBE. So rev-vdW-DF2 missed our pass mark (the same).", "Against 15 barriers of small molecules on Ru, Rh, Ir and NiAl, derived from measurements (three are those of functionals that match molecular beams, one of them RPBE), the mean absolute error was 0.41 eV (46% of the mean size) in rev-vdW-DF2, 0.50 (55%) in r²SCAN+rVV10, 0.35 (39%) in optB88-vdW and 0.16 (18%) in RPBE. On average rev-vdW-DF2 put the 7 from the gas 0.56 eV (77%) too low, the 5 splittings on the surface 0.29 eV (31%) too low and the 3 recombinations 0.28 eV (22%) too high. In rev-vdW-DF2, 29 differences between them of over 0.2 eV (0.87 on average) were 58% off, and 86% had the right sign. So rev-vdW-DF2 missed our pass mark (0.2 eV and 25%, with differences under 50% off and 85% right in sign). RPBE met it. Trends between faces are barely tested. No measured case had a halogen, a precursor or a large ligand, or was on Mo or a silicide.", "Against 9 binding energies of H, O and small molecules on Ru, Rh and Ir, derived from measurements, the mean absolute error was 0.33 eV (29% of the mean size) in rev-vdW-DF2, 0.49 (43%) in r²SCAN+rVV10, 0.33 (29%) in optB88-vdW and 0.29 (25%) in RPBE. In rev-vdW-DF2, all of them were too strong. RPBE's error is mostly that of NH₃ and two alkanes, which it binds too weakly or not at all. In rev-vdW-DF2, 7 differences between them of over 0.2 eV (0.61 on average) were 25% off, and 100% had the right sign. So rev-vdW-DF2 missed our pass mark (0.2 eV and 25%, with differences under 50% off and 85% right in sign). Trends between faces are barely tested. No measured case had a halogen, a precursor or a large ligand, or was on Mo or a compound."], "this_network": {"fragments": 93, "steps": {"with a saddle": 164, "with no saddle on their lowest proposed path": 1, "with an estimated top": 4}, "layers": 14}, "how_steps_are_given": "Each functional's list is the reaction energy and the barrier (electronic, in eV), and log10 of the rate constant per second at 200, 300 and 400 °C. All are for the bare face, and count from reactants that lie apart, so crowding changes them. A rate is the constant times each reactant's coverage, and a landing's is for one site at its dose's pressure. The bonds and the prefactor are rev-vdW-DF2's, and the prefactor goes with the electronic barrier at 300 °C. The lists of fastest steps rank only scissions, chosen transfers and desorption, and not additions or most other reverse steps, which may be faster.", "cycle": {"simulation": "rev-vdW-DF2's at 300 °C", "outcome": "self-limited growth", "its last cycle's balance for each Cu atom, to two figures, without traces but with side reactions, which an endless supply of gas can make huge": "Cu(P(CH3)3)Cp(g) + 1.7e+06 O3(g) → Cu(s) + P(CH3)3(g) + 0.055 CH3CCH(g) + 3.1 CO2(g) + 0.18 C2H2(g) + 1.1 CO(g) + 2.5e+06 O2(g) + 2.1 H2O(g)", "route": "One closed route along that cycle's net flows, for one unit of Cu. Others run beside it, so its net reaction needn't be the balance.", "net": {"reaction": "Cu(P(CH3)3)Cp(g) + 23/2 O3(g) → Cu(s) + P(CH3)3(g) + 4 CO2(g) + CO(g) + 23/2 O2(g) + 5/2 H2O(g)", "agreement": "The functionals agree on the sign at 300 °C, where they differ by up to 5.38 eV, or 12% of its mean size.", "by_other_methods": {"about": "Enthalpy at 298 K, partly from measurement. The gases and the solid's free atoms are in each method, in Gaussians, with rev-vdW-DF2's vibrations. The atoms condense by their elements' measured enthalpies of sublimation (CRC Handbook, 2000), and a compound forms from its elements in rev-vdW-DF2. It has no spin–orbit coupling, whose lowering of a heavy atom would put deposition further downhill. No rate or simulation uses it. Against the tabulated enthalpies of 12 reductions of gaseous halides and oxides by H₂, the mean absolute error was 0.46 eV (20% of the mean size) in ωB97M-V, 0.55 (23%) in ωB97M(2) and 0.35 (15%) in CCSD(T). So ωB97M-V missed our pass mark (0.5 eV and 15%). On the 26 reactions by which the slabs' methods were checked, the mean absolute error was 0.72 eV (21% of the mean size) in ωB97M-V, 0.85 (25%) in ωB97M(2) and 0.32 (9.4%) in CCSD(T). On the 3 that burn ligands, the mean absolute error was 1.68 eV (2.7% of the mean size) in ωB97M-V, 1.68 (2.7%) in ωB97M(2) and 0.32 (2.1%) in CCSD(T) (on the 1 that gave a value). No scored case had Rh or Ir.", "enthalpy_at_25_°C_eV": {"CCSD(T)": -42.73, "ωB97M-V": -46.55, "ωB97M(2)": -45.72}}}, "doses": [{"dose": "Cu(P(CH3)3)Cp", "sum": "Cu(P(CH3)3)Cp(g) + 2 O* → Cu(s) + P(CH3)3(g) + CHCHCHC* + CO(g) + H2O(g)", "steps": [{"step": "Cu(P(CH3)3)Cp(g) → Cu(P(CH3)3)(Cp)*", "rev-vdW-DF2": [-1.71, 0.0, 3.8, 3.7, 3.7], "r²SCAN+rVV10": [-2.17, 0.0, 3.8, 3.7, 3.7], "optB88-vdW": [-1.86, 0.0, 3.8, 3.7, 3.7], "RPBE": [0.12, 0.12, -2.1, -1.7, -1.4]}, {"step": "Cu(P(CH3)3)(Cp)* → Cu(Cp)* + P(CH3)3*", "rev-vdW-DF2": [-0.28, 0.41, 7.3, 8.1, 8.7], "r²SCAN+rVV10": [-0.3, 0.43, 7.0, 7.9, 8.4], "optB88-vdW": [-0.25, 0.4, 7.4, 8.2, 8.7], "RPBE": [-0.58, 0.52, 6.2, 7.1, 7.8], "bonds_at_the_saddle": "Cu–P 2.50 Å", "log10_prefactor": 11.7}, {"step": "Cu(Cp)* → Cu* + (Cp)*", "rev-vdW-DF2": [0.18, 0.52, 7.4, 8.2, 8.9], "r²SCAN+rVV10": [0.16, 0.5, 7.6, 8.4, 9.0], "optB88-vdW": [0.21, 0.52, 7.3, 8.2, 8.8], "RPBE": [0.76, 1.09, 1.2, 3.2, 4.6], "bonds_at_the_saddle": "Cu–C 2.59 Å", "log10_prefactor": 12.8}, {"step": "P(CH3)3* → P(CH3)3(g)", "rev-vdW-DF2": [1.46, 1.46, 1.7, 4.2, 6.0], "r²SCAN+rVV10": [1.77, 1.77, -1.5, 1.5, 3.7], "optB88-vdW": [1.51, 1.51, 1.2, 3.8, 5.6], "RPBE": [0.48, 0.48, 12.2, 12.8, 13.1], "log10_prefactor": 17.1}, {"step": "Cu* → Cu(s)"}, {"step": "(Cp)* + O* → cyclo[CCHCHCHCH]* + OH*", "rev-vdW-DF2": [0.6, 1.12, 2.3, 4.1, 5.4], "r²SCAN+rVV10": [0.58, 1.18, 1.6, 3.5, 4.9], "optB88-vdW": [0.62, 1.18, 1.6, 3.5, 4.9], "RPBE": [0.62, 1.15, 1.9, 3.8, 5.1], "bonds_at_the_saddle": "C–H 1.48 Å, H–O 1.20 Å", "log10_prefactor": 13.9}, {"step": "cyclo[CCHCHCHCH]* + O* → cyclo[CCH(O)CHCHCH]*", "rev-vdW-DF2": [0.2, 0.86, 3.6, 5.2, 6.3], "r²SCAN+rVV10": [0.41, 1.07, 1.3, 3.4, 4.8], "optB88-vdW": [0.16, 0.82, 4.0, 5.6, 6.6], "RPBE": [-0.08, 0.71, 5.2, 6.6, 7.5], "bonds_at_the_saddle": "O–C 2.00 Å", "log10_prefactor": 12.8}, {"step": "cyclo[CCH(O)CHCHCH]* + O* → cyclo[C(O)CCHCHCH]* + OH*", "rev-vdW-DF2": [-0.81, 0.58, 8.4, 9.3, 9.9], "r²SCAN+rVV10": [-0.96, 0.7, 7.1, 8.2, 9.0], "optB88-vdW": [-0.7, 0.62, 7.9, 8.9, 9.6], "RPBE": [-0.48, 0.58, 8.4, 9.3, 9.9], "bonds_at_the_saddle": "C–H 1.28 Å, H–O 1.38 Å", "log10_prefactor": 14.4}, {"step": "cyclo[C(O)CCHCHCH]* → CHCHCHCCO*", "rev-vdW-DF2": [0.61, 1.38, -0.4, 2.2, 3.9], "r²SCAN+rVV10": [0.66, 1.46, -1.2, 1.4, 3.3], "optB88-vdW": [0.59, 1.41, -0.7, 1.9, 3.7], "RPBE": [0.33, 1.24, 1.1, 3.4, 5.0], "bonds_at_the_saddle": "C–C 2.10 Å", "log10_prefactor": 14.3}, {"step": "CHCHCHCCO* → CHCHCHC* + CO*", "rev-vdW-DF2": [0.17, 0.8, 4.9, 6.3, 7.3], "r²SCAN+rVV10": [0.17, 0.88, 4.1, 5.7, 6.8], "optB88-vdW": [0.14, 0.77, 5.3, 6.6, 7.6], "RPBE": [0.06, 0.76, 5.4, 6.7, 7.7], "bonds_at_the_saddle": "C–C 1.98 Å", "log10_prefactor": 13.4}, {"step": "CO* → CO(g)", "rev-vdW-DF2": [0.93, 0.93, 6.4, 7.9, 9.0], "r²SCAN+rVV10": [1.14, 1.14, 4.1, 6.1, 7.4], "optB88-vdW": [0.86, 0.86, 7.1, 8.5, 9.5], "RPBE": [0.47, 0.47, 11.2, 11.9, 12.4], "log10_prefactor": 16.1}, {"step": "2 OH* → H2O* + O*", "rev-vdW-DF2": [0.55, 0.55, 8.4, 9.3, 9.9], "r²SCAN+rVV10": [0.78, 0.78, 5.9, 7.5, 8.5], "optB88-vdW": [0.56, 0.56, 8.3, 9.3, 9.8], "RPBE": [0.26, 0.34, 10.2, 10.7, 11.0], "bonds_at_the_saddle": "O–H 1.38 Å, H–O 1.11 Å", "log10_prefactor": 14.2}, {"step": "H2O* → H2O(g)", "rev-vdW-DF2": [0.31, 0.31, 11.7, 12.1, 12.3], "r²SCAN+rVV10": [0.44, 0.44, 10.2, 10.8, 11.3], "optB88-vdW": [0.32, 0.32, 11.5, 11.9, 12.2], "RPBE": [-0.04, 0.0, 13.0, 13.1, 13.1], "log10_prefactor": 14.8}]}, {"dose": "O3", "sum": "CHCHCHC* + 23/2 O3(g) → 4 CO2(g) + 23/2 O2(g) + 3/2 H2O(g) + 2 O*", "steps": [{"step": "O3(g) → O3*", "times": "23/2", "rev-vdW-DF2": [-2.43, 0.0, 5.1, 5.0, 5.0], "r²SCAN+rVV10": [-3.0, 0.0, 5.1, 5.0, 5.0], "optB88-vdW": [-2.55, 0.0, 5.1, 5.0, 5.0], "RPBE": [-1.52, 0.0, 5.1, 5.0, 5.0]}, {"step": "O3* → O2* + O*, with no saddle by assumption", "times": "23/2", "note": "Many starts of O3* fell apart as they relaxed on the learned potential PET-MAD, so the simulation lets it split and rejoin with no saddle, beside any path that has one. DFT didn't test that."}, {"step": "O2* → O2(g)", "times": "23/2", "rev-vdW-DF2": [0.99, 0.99, 6.3, 8.0, 9.2], "r²SCAN+rVV10": [1.16, 1.16, 4.5, 6.6, 8.0], "optB88-vdW": [1.06, 1.06, 5.6, 7.4, 8.7], "RPBE": [0.18, 0.18, 13.0, 13.1, 13.1], "log10_prefactor": 16.8}, {"step": "CHCHCHC* + O* → CHCHCHCO*", "rev-vdW-DF2": [-0.66, 0.86, 4.4, 6.0, 7.1], "r²SCAN+rVV10": [-0.52, 0.95, 3.4, 5.2, 6.4], "optB88-vdW": [-0.64, 0.86, 4.3, 5.9, 7.0], "RPBE": [-0.77, 0.89, 4.1, 5.7, 6.9], "bonds_at_the_saddle": "C–O 2.11 Å", "log10_prefactor": 13.5}, {"step": "CHCHCHCO* → CHCHCH* + CO*", "rev-vdW-DF2": [-0.06, 0.68, 6.5, 7.7, 8.6], "r²SCAN+rVV10": [-0.22, 0.62, 7.1, 8.2, 9.0], "optB88-vdW": [0.01, 0.74, 5.8, 7.1, 8.1], "RPBE": [-0.07, 0.67, 6.5, 7.7, 8.6], "bonds_at_the_saddle": "C–C 1.93 Å", "log10_prefactor": 13.7}, {"step": "CHCHCH* + O* → CHCHCHO*", "rev-vdW-DF2": [-0.64, 0.88, 3.8, 5.4, 6.6], "r²SCAN+rVV10": [-0.3, 1.11, 1.4, 3.4, 4.9], "optB88-vdW": [-0.71, 0.84, 4.2, 5.8, 6.9], "RPBE": [-0.99, 0.82, 4.4, 5.9, 7.0], "bonds_at_the_saddle": "C–O 2.02 Å", "log10_prefactor": 13.2}, {"step": "CHCHCHO* + O* → CCHCHO* + OH*", "rev-vdW-DF2": [-0.21, 0.95, 4.6, 6.1, 7.2], "r²SCAN+rVV10": [-0.21, 1.01, 3.9, 5.6, 6.7], "optB88-vdW": [-0.19, 1.0, 4.0, 5.6, 6.8], "RPBE": [-0.19, 1.02, 3.8, 5.5, 6.7], "bonds_at_the_saddle": "C–H 1.40 Å, H–O 1.27 Å", "log10_prefactor": 14.4}, {"step": "CCHCHO* + O* → CCHCO* + OH*", "rev-vdW-DF2": [0.25, 1.18, 3.3, 5.2, 6.6], "r²SCAN+rVV10": [0.32, 1.35, 1.4, 3.7, 5.3], "optB88-vdW": [0.29, 1.22, 2.8, 4.8, 6.3], "RPBE": [0.06, 1.05, 4.6, 6.3, 7.5], "bonds_at_the_saddle": "C–H 1.51 Å, H–O 1.12 Å", "log10_prefactor": 15.6}, {"step": "CCHCO* → CHC* + CO*", "rev-vdW-DF2": [-0.4, 0.33, 9.9, 10.4, 10.8], "r²SCAN+rVV10": [-0.75, 0.19, 11.4, 11.7, 11.9], "optB88-vdW": [-0.33, 0.32, 10.0, 10.5, 10.9], "RPBE": [-0.08, 0.59, 7.2, 8.2, 8.9], "bonds_at_the_saddle": "C–C 1.98 Å", "log10_prefactor": 13.3}, {"step": "CHC* + O* → CHCO*", "rev-vdW-DF2": [-0.97, 1.34, -1.1, 1.4, 3.1], "r²SCAN+rVV10": [-0.61, 1.58, -3.7, -0.8, 1.3], "optB88-vdW": [-1.01, 1.32, -0.9, 1.5, 3.3], "RPBE": [-1.4, 1.32, -0.9, 1.5, 3.3], "bonds_at_the_saddle": "C–O 1.82 Å", "log10_prefactor": 13.1}, {"step": "CHCO* + O* → CCO* + OH*", "rev-vdW-DF2": [-0.58, 0.51, 8.5, 9.3, 9.8], "r²SCAN+rVV10": [-0.65, 0.54, 8.2, 9.0, 9.6], "optB88-vdW": [-0.55, 0.56, 7.9, 8.7, 9.4], "RPBE": [-0.56, 0.53, 8.3, 9.1, 9.6], "bonds_at_the_saddle": "C–H 1.34 Å, H–O 1.32 Å", "log10_prefactor": 13.7}, {"step": "2 OH* → H2O* + O*", "times": "3/2", "values": "as above"}, {"step": "CCO* + O* → CC(O)O*", "rev-vdW-DF2": [0.86, 1.18, 0.2, 2.4, 3.9], "r²SCAN+rVV10": [1.08, 1.3, -1.1, 1.3, 3.0], "optB88-vdW": [0.9, 1.21, -0.1, 2.1, 3.6], "RPBE": [0.78, 1.28, -0.9, 1.5, 3.1], "bonds_at_the_saddle": "C–O 1.79 Å", "log10_prefactor": 12.8}, {"step": "CC(O)O* → CO2* + C*", "rev-vdW-DF2": [0.43, 0.76, 5.6, 7.0, 8.0], "r²SCAN+rVV10": [0.47, 0.78, 5.4, 6.9, 7.9], "optB88-vdW": [0.41, 0.75, 5.7, 7.1, 8.1], "RPBE": [0.1, 0.69, 6.3, 7.6, 8.5], "bonds_at_the_saddle": "C–C 2.13 Å", "log10_prefactor": 13.7}, {"step": "H2O* → H2O(g)", "times": "3/2", "values": "as above"}, {"step": "C* + O* → CO*", "rev-vdW-DF2": [-2.74, 0.99, 3.0, 4.8, 6.1], "r²SCAN+rVV10": [-2.49, 1.15, 1.2, 3.3, 4.8], "optB88-vdW": [-2.74, 0.99, 3.0, 4.8, 6.1], "RPBE": [-3.07, 0.97, 3.2, 5.0, 6.2], "bonds_at_the_saddle": "C–O 2.02 Å", "log10_prefactor": 13.5}, {"step": "CO* + O* → CO2*", "times": "3", "rev-vdW-DF2": [-0.66, 0.68, 6.0, 7.2, 8.1], "r²SCAN+rVV10": [-0.32, 0.81, 4.6, 6.1, 7.1], "optB88-vdW": [-0.69, 0.65, 6.3, 7.5, 8.3], "RPBE": [-1.24, 0.62, 6.6, 7.7, 8.6], "bonds_at_the_saddle": "C–O 1.73 Å", "log10_prefactor": 13.2}, {"step": "CO2* → CO2(g)", "times": "4", "rev-vdW-DF2": [0.14, 0.14, 12.6, 12.7, 12.8], "r²SCAN+rVV10": [0.21, 0.21, 11.9, 12.1, 12.2], "optB88-vdW": [0.19, 0.19, 12.1, 12.3, 12.4], "RPBE": [-0.08, 0.0, 13.0, 13.1, 13.1], "log10_prefactor": 14.0}]}]}, "competing_reactions": {"fastest_steps_of_each_reactant_and_ligand": {"Cu(P(CH3)3)(Cp)*": [{"step": "Cu(P(CH3)3)(Cp)* → Cu(P(CH3)3)* + (Cp)*", "note": "Its lowest proposed path had no saddle. Any further barrier is the height of a pose on that path over the lowest one.", "rev-vdW-DF2": [-0.26, 0.03, 11.6, 11.7, 11.7], "r²SCAN+rVV10": [-0.29, 0.0, 12.2, 12.2, 12.1], "optB88-vdW": [-0.21, 0.09, 11.0, 11.2, 11.3], "RPBE": [-0.36, 0.08, 11.2, 11.3, 11.4], "log10_prefactor": 12.0}, {"step": "Cu(P(CH3)3)(Cp)* + O* → Cu(P(CH3)3)* + cyclo[CH(O)CHCHCHCH]*", "note": "Its top isn't a converged saddle, but is held where a learned potential's was.", "rev-vdW-DF2": [0.36, 0.41, 7.3, 8.1, 8.7], "r²SCAN+rVV10": [0.5, 0.61, 5.2, 6.4, 7.2], "optB88-vdW": [0.43, 0.43, 7.5, 8.3, 8.9], "RPBE": [0.25, 0.26, 8.9, 9.5, 9.8], "log10_prefactor": 11.7}, {"step": "Cu(P(CH3)3)(Cp)* → Cu(Cp)* + P(CH3)3*", "values": "as above"}, {"step": "Cu(P(CH3)3)(Cp)* → Cu(P(CH3)3)Cp(g)", "rev-vdW-DF2": [1.71, 1.71, -0.7, 2.4, 4.6], "r²SCAN+rVV10": [2.17, 2.17, -5.5, -1.6, 1.2], "optB88-vdW": [1.86, 1.86, -2.2, 1.1, 3.5], "RPBE": [-0.12, 0.0, 13.0, 13.1, 13.1], "log10_prefactor": 17.5}], "O3*": [{"step": "O3* → O2* + O*", "rev-vdW-DF2": [-1.63, 0.03, 12.7, 12.8, 12.8], "r²SCAN+rVV10": [-1.96, 0.07, 12.4, 12.5, 12.6], "optB88-vdW": [-1.66, 0.03, 12.8, 12.8, 12.8], "RPBE": [-1.41, 0.04, 12.6, 12.7, 12.7], "bonds_at_the_saddle": "O–O 1.64 Å", "log10_prefactor": 13.1}, {"step": "O3* → O3(g)", "rev-vdW-DF2": [2.43, 2.43, -8.5, -4.1, -1.1], "r²SCAN+rVV10": [3.0, 3.0, -14.6, -9.1, -5.3], "optB88-vdW": [2.55, 2.55, -9.8, -5.2, -2.0], "RPBE": [1.52, 1.52, 1.2, 3.9, 5.7], "log10_prefactor": 17.2}], "P(CH3)3*": [{"step": "P(CH3)3* → P(CH3)3(g)", "values": "as above"}, {"step": "P(CH3)3* → P(CH3)2* + CH3*", "rev-vdW-DF2": [0.85, 1.66, -4.4, -1.4, 0.7], "r²SCAN+rVV10": [0.63, 1.66, -4.4, -1.4, 0.8], "optB88-vdW": [0.95, 1.71, -4.9, -1.8, 0.4], "RPBE": [1.01, 1.84, -6.2, -2.9, -0.5], "bonds_at_the_saddle": "C–P 2.58 Å", "log10_prefactor": 13.3}], "(Cp)*": [{"step": "(Cp)* + O* → cyclo[CCHCHCHCH]* + OH*", "values": "as above"}, {"step": "(Cp)* → cyclo[CCHCHCHCH]* + H*", "rev-vdW-DF2": [1.16, 1.86, -5.2, -2.1, 0.2], "r²SCAN+rVV10": [1.08, 1.89, -5.5, -2.3, 0.0], "optB88-vdW": [1.2, 1.93, -5.9, -2.6, -0.3], "RPBE": [1.2, 1.89, -5.5, -2.3, 0.0], "bonds_at_the_saddle": "C–H 1.81 Å", "log10_prefactor": 14.3}, {"step": "(Cp)* → CHCHCHCHCH*", "rev-vdW-DF2": [1.5, 1.93, -7.5, -4.0, -1.6], "r²SCAN+rVV10": [1.31, 1.86, -6.7, -3.4, -1.1], "optB88-vdW": [1.56, 2.01, -8.3, -4.7, -2.2], "RPBE": [1.61, 2.07, -9.0, -5.3, -2.7], "bonds_at_the_saddle": "C–C 2.40 Å", "log10_prefactor": 12.9}]}, "the_precursor_alone": {"about": "One dose and purge of the precursor on the clean face at 400 °C, in rev-vdW-DF2's simulation.", "gases_given_off_less_taken_up_per_nm2": {"Cu(P(CH3)3)Cp(g)": -4.4, "P(CH3)3(g)": 4.4, "CpH(g)": 1.5, "C2H2(g)": 0.018}, "left_on_each_nm2": {"(Cp)*": 1.7, "cyclo[CCHCHCHCH]*": 0.53, "Cu(cyclo[CCHCHCHCH])*": 0.43, "CHCCHCHC*": 0.19, "C2*": 0.088}, "one_of_its_routes": "Cu(P(CH3)3)Cp(g) → Cu(s) + P(CH3)3(g) + (Cp)*", "steps": [{"step": "Cu(P(CH3)3)Cp(g) → Cu(P(CH3)3)(Cp)*", "values": "as above"}, {"step": "Cu(P(CH3)3)(Cp)* → Cu(P(CH3)3)* + (Cp)*", "values": "as above"}, {"step": "Cu(P(CH3)3)* → Cu* + P(CH3)3*", "rev-vdW-DF2": [0.17, 0.7, 5.1, 6.4, 7.3], "r²SCAN+rVV10": [0.14, 0.63, 5.8, 6.9, 7.7], "optB88-vdW": [0.17, 0.71, 5.0, 6.3, 7.2], "RPBE": [0.54, 1.05, 1.4, 3.3, 4.6], "bonds_at_the_saddle": "Cu–P 2.43 Å", "log10_prefactor": 12.5}, {"step": "P(CH3)3* → P(CH3)3(g)", "values": "as above"}, {"step": "Cu* → Cu(s)", "values": "as above"}]}, "by_thermodynamics": {"about": "Each reactant's most favourable overall reaction by itself or with the film, whatever its rate, among the calculated solids and this network's gases, by rev-vdW-DF2's free energy at 300 °C.", "Cu(P(CH3)3)Cp": {"reaction": "2 Cu(s) + Cu(P(CH3)3)Cp(g) → Cu3P(s) + 9/2 C(s) + 7/2 CH4(g)", "agreement": "The functionals agree on the sign at 300 °C, where they differ by up to 0.92 eV, or 18% of its mean size."}, "O3": {"reaction": "6 Cu(s) + O3(g) → 3 Cu2O(s)", "agreement": "The functionals agree on the sign at 300 °C, where they differ by up to 1.76 eV, or 37% of its mean size."}}, "decomposition_in_the_gas": {"method": "Single points in Gaussian bases in our DFT code, on PBE0-D3(BJ) structures, for the single steps that a search with the learned potential OrbMol-v2 found likeliest. Saddles have transition-state theory's rates, and bonds that break without one a ceiling, from rejoining at every collision. The rates are for 10 Pa of the vapour in 100 Pa of N2, and are forward ones alone, so less is lost where the products rejoin. Surfaces, chains and routes of several steps aren't counted, and can be far faster. Against 5 measured rates of silanes' and aluminium alkyls' eliminations at high pressure, the rates were off by a mean factor of 18.1 in ωB97M-V, 19.8 in PBE0-D3(BJ) and 86.0 in r²SCAN-D4. As free-energy barriers, in ωB97M-V, 8 differences between them of over 0.2 eV (0.68 on average) were 29% off, and 100% had the right sign. So ωB97M-V missed our pass mark (tenfold, with differences under 50% off and 85% right in sign). No transition metal's rate was checked, nor the slowing at low pressure. These rates aren't in the simulation.", "Cu(P(CH3)3)Cp": {"fastest_at_400_°C": "Cu(P(CH3)3)Cp → CuCp + P(CH3)3", "doubts": ["Some of these results are doubtful; see the notes after them."], "log10 of a ceiling on the calculated channels' forward rate per second at 200, 300 and 400 °C": {"ωB97M-V": [-5.2, -1.2, 1.6], "PBE0-D3(BJ)": [-7.0, -2.7, 0.3], "r²SCAN-D4": [-10.7, -5.7, -2.3], "ωB97M(2)": [-9.4, -4.7, -1.4], "CCSD(T)": [-8.1, -3.6, -0.4]}, "notes_on_the_results": {"doubts": ["ωB97M-V's energy of Cu(P(CH3)3)Cp → CuCp + P(CH3)3 is 26 kJ/mol below CCSD(T)'s 240 (both electronic), so the main value is unsure."]}}, "O3": {"fastest_at_400_°C": "O3 → O2 + O", "log10 of a ceiling on the calculated channels' forward rate per second at 200, 300 and 400 °C": {"ωB97M-V": [0.5, 1.8, 2.7], "PBE0-D3(BJ)": [0.5, 1.8, 2.7], "r²SCAN-D4": [-1.4, 0.2, 1.4], "ωB97M(2)": [0.3, 1.6, 2.5], "CCSD(T)": [-1.6, 0.1, 1.3]}}}}, "simulated_growth": {"about": "Simulated every 25 °C. Growth is the metal's atoms a nm² in the last cycle, and counts from 0.15. It's unlimited, as in chemical vapour deposition, if it's over 30 or if a dose of the precursor by itself still deposits over a quarter as much after 200 to 1,900 s of it, on the shared steps, which lack any traps or routes that this cycle's add. That deposit may then still be changing, by tenfold or more. What one reactant deposits otherwise is named at about that share, and etching is a net loss of the metal. Such rates assume an endless supply of gas. Self-limited growth needn't be saturated, since the cycle may clear the residues that stop a reactant by itself. A window is where growth is self-limited, the metal's share of the deposit is within 9 at.% of the film's, the precursor doesn't go on depositing with its residues, and no foreign solid is named. One is named only if it's favoured at the end of every dose (in unlimited growth, of the precursor's), among the elements and the incomplete set of compounds, nearly all binary, that were calculated. The face also has to hold over one atom a nm² of each of its foreign elements, even if only in whole ligands, so a solid may be favoured within a window too. Of several, the one that gains most for each of its atoms is named, though another may be more stable. All four functionals put every checked deposition from a halide, a carbonyl or RuO4 too far uphill, by about half of its enthalpy's mean size, so a lack of growth, or etching, may be false even where they agree.", "doubt": "With O2 or O3 alone, all 12 checked published processes of Co, Cu, Ni and W gave oxides, which can't grow in these cycles, so the growth of metallic Cu is probably false. As the precursor lands, a ligand already lets go of much of its hold on the metal, so its binding includes that, and its first barriers aren't those of the whole molecule. Whether a search finds such a form is partly chance, and can make similar precursors' binding differ by over 2 eV. The precursor's carbon has no sink in the model's main runs, so any that stays shuts the face, and limits the growth by assumption. A lack of deposition by the precursor alone, or a window's upper end, is therefore no sign that it's stable. In the other limit, if its carbon can also become graphite with no barrier, which may be too easy, the precursor alone first goes on depositing at 400 °C in rev-vdW-DF2. Only bare C atoms and chains become graphite, so any other fragments can jam the face, and delay that by over 100 K. CuO leaves as fast as its vapour pressure in the model allows at 600 to 650 °C in RPBE. That rate is an upper bound, and the pressure can be several powers of ten off, so any etching, onset or end of growth there is unsure. Near or below the simulated amounts of O*, DFT's layers rebuild the face or react, so their saturation is unsure, and a real face may go on reacting. Whether rev-vdW-DF2 has a window rests on which adsorbates are assumed to crowd each other.", "rev-vdW-DF2": {"outcomes": {"50 to 100 °C": "no growth of Cu, with solid C favoured", "125 to 175 °C": "self-limited growth, with solid C favoured", "200 to 650 °C": "self-limited growth"}, "°C": [100, 150, 200, 250, 300, 350, 400], "Cu in a cycle": [0.0079, 0.97, 4.4, 4.9, 4.7, 4.5, 5.2], "Cu from the precursor alone, with no sink for its carbon": [0, 0, 0, 0, 0.016, 0.029, 0.028], "Cu from the precursor alone, if its residues can form solids, and its carbon graphite, with no barrier": [0, 0, 0, 0, 0.016, 0.028, 0.22], "C left in broken ligands by its first dose": [0, 0, 0, 0.043, 0.81, 3.0, 6.0], "at_100_°C_where_the_cycles_give_no_growth": {"left_on_each_nm2": {"O*": 9.9, "CHCHCCO*": 3.6, "cyclo[C(O)CCHCHCH]*": 0.21, "CuO(Cp)*": 0.069}, "most_limiting_step": "CHCHCCO* → CCO* + C2H2*, in the dose and purge of O3. Its barrier on the bare face is 1.23 eV. Made ten times faster both ways, it raises the growth a few cycles later from 0.0078 to 0.22, the most of 32 tried that pile up no residue. Over the last 20 of 200 more cycles the mean growth is 0.15 with that haste, and 0.0073 without."}}, "r²SCAN+rVV10": {"outcomes": {"50 °C": "no growth of Cu, with solid CuO favoured", "75 to 125 °C": "no growth of Cu, with solid C favoured", "150 to 200 °C": "self-limited growth, with solid C favoured", "225 to 650 °C": "self-limited growth"}, "°C": [100, 150, 200, 250, 300, 350, 400], "Cu in a cycle": [0, 1.0, 3.6, 5.9, 5.5, 5.1, 5.6], "Cu from the precursor alone, with no sink for its carbon": [0, 0, 0, 0, 0.015, 0.024, 0.027], "Cu from the precursor alone, if its residues can form solids, and its carbon graphite, with no barrier": [0, 0, 0, 0, 0.016, 0.02, 0.65], "still_changing_in_the_last_cycle": "125 °C", "C left in broken ligands by its first dose": [0, 0, 0, 0.035, 0.71, 2.8, 5.6], "at_125_°C_where_the_cycles_give_no_growth": {"left_on_each_nm2": {"O*": 12, "CHCHCCO*": 2.3, "CuO(Cp)*": 0.88, "cyclo[C(O)CCHCHCH]*": 0.18}, "most_limiting_step": "CHCHCCO* → CCO* + C2H2*, in the dose and purge of O3. Its barrier on the bare face is 1.23 eV. Made ten times faster both ways, it raises the growth a few cycles later from 0.022 to 1.4, the most of 30 tried that pile up no residue. Over the last 20 of 200 more cycles the mean growth is 0.89 with that haste, and 0.0035 without."}}, "optB88-vdW": {"outcomes": {"50 to 100 °C": "no growth of Cu, with solid C favoured", "125 to 175 °C": "self-limited growth, with solid C favoured", "200 to 275 °C": "self-limited growth", "300 °C": "self-limited growth, with solid C favoured", "325 to 375 °C": "self-limited growth", "400 to 450 °C": "self-limited growth, with solid C favoured", "475 to 650 °C": "self-limited growth"}, "°C": [100, 150, 200, 250, 300, 350, 400], "Cu in a cycle": [0.0083, 0.62, 4.1, 4.6, 4.4, 4.3, 4.8], "Cu from the precursor alone, with no sink for its carbon": [0, 0, 0, 0, 0.0084, 0.028, 0.026], "Cu from the precursor alone, if its residues can form solids, and its carbon graphite, with no barrier": [0, 0, 0, 0, 0.0084, 0.024, 0.15], "C left in broken ligands by its first dose": [0, 0, 0, 0.014, 0.3, 2.2, 5.8], "at_100_°C_where_the_cycles_give_no_growth": {"left_on_each_nm2": {"O*": 9.9, "CHCHCCO*": 3.1, "cyclo[C(O)CCHCHCH]*": 0.52, "CuO(Cp)*": 0.19}, "most_limiting_step": "CHCHCCO* → CCO* + C2H2*, in the dose and purge of O3. Its barrier on the bare face is 1.27 eV. Made ten times faster both ways, it raises the growth a few cycles later from 0.0083 to 0.11, the most of 42 tried that pile up no residue. Over the last 20 of 200 more cycles the mean growth is 0.037 with that haste, and 0.007 without."}}, "RPBE": {"outcomes": {"50 to 250 °C": "no growth of Cu, with solid CuO favoured", "275 to 350 °C": "no growth of Cu, with solid Cu2O favoured", "375 to 600 °C": "no growth of Cu", "625 to 650 °C": "etching"}, "°C": [100, 150, 200, 250, 300, 350, 400], "Cu in a cycle": [0, 0, 0, 0.006, 0.0094, 0.014, 0.02], "Cu from the precursor alone, with no sink for its carbon": [0, 0, 0, 0, 0, 0, 0], "Cu from the precursor alone, if its residues can form solids, and its carbon graphite, with no barrier": [0, 0, 0, 0, 0, 0, 0], "C left in broken ligands by its first dose": [0, 0, 0, 0, 0, 0, 0], "at_400_°C_where_the_cycles_give_no_growth": {"left_on_each_nm2": {"O*": 6.7}, "most_limiting_step": "Cu(P(CH3)3)(Cp)* → Cu(P(CH3)3)* + (Cp)*, in the dose and purge of Cu(P(CH3)3)Cp. Its barrier on the bare face is 0.08 eV. Made ten times faster both ways, it raises the growth a few cycles later from 0.02 to 0.17, the most of 38 tried that pile up no residue. Over the last 20 of 200 more cycles the mean growth is 0.17 with that haste, and 0.02 without."}}, "rev-vdW-DF2, if every adsorbate crowds every other": {"50 to 125 °C": "no growth of Cu, with solid C favoured", "150 °C": "self-limited growth, with solid C favoured", "175 to 375 °C": "no growth of Cu, with solid CuO favoured", "400 °C": "no growth of Cu, with solid Cu2O favoured", "425 to 650 °C": "self-limited growth"}}, "one_simulated_cycle": {"about": "Cycle 23 of rev-vdW-DF2's simulation at 300 °C, on each nm². Only the largest amounts are given.", "doses": [{"dose": "Cu(P(CH3)3)Cp", "gases_given_off_less_taken_up": {"Cu(P(CH3)3)Cp(g)": -4.7, "P(CH3)3(g)": 4.7, "CO(g)": 3.7, "H2O(g)": 2.8, "C2H2(g)": 0.75, "CpH(g)": 0.18, "CO2(g)": 0.13}, "left_after_its_purge": {"(Cp)*": 1.6, "CHCHCHC*": 1.2, "Cu(cyclo[CCHCHCHCH])*": 0.52, "cyclo[CCHCHCHCH]*": 0.15, "C2*": 0.11, "CCO*": 0.097}}, {"dose": "O3", "gases_given_off_less_taken_up": {"O2(g)": 12000000, "O3(g)": -7900000, "CO2(g)": 14, "H2O(g)": 6.8, "CO(g)": 1.6, "CH3CCH(g)": 0.14, "C2H2(g)": 0.085}, "left_after_its_purge": {"O*": 6.9}}]}, "simulated_window_up_to_400_°C": {"rev-vdW-DF2": "200 to 400 °C", "r²SCAN+rVV10": "225 to 400 °C", "optB88-vdW": "200 to 275 and 325 to 375 °C", "RPBE": "none", "agreement": "The functionals disagree on whether there is one.", "rev-vdW-DF2, if every adsorbate crowds every other": "none", "what the precursor's own deposition leaves of each window if its carbon can also become graphite with no barrier": {"rev-vdW-DF2": "200 to 400 °C", "r²SCAN+rVV10": "225 to 400 °C", "optB88-vdW": "200 to 275 and 325 to 375 °C"}, "caveat": "Within rev-vdW-DF2's window, a long dose of the precursor by itself favours solid C. It might go on decomposing on that solid, which the model can't show, so a real window may end far lower.", "solids_within_a_cycle": "At 300 °C rev-vdW-DF2 favours solid C after Cu(P(CH3)3)Cp, by 1.86 eV an atom; and CuO after O3, by 0.81 eV an atom. The model keeps such atoms on top, for another dose to remove, so a real film may be less pure, or that solid.", "self-limited growth, without the window's other conditions": {"rev-vdW-DF2": "125 to 400 °C", "r²SCAN+rVV10": "150 to 400 °C", "optB88-vdW": "125 to 400 °C", "RPBE": "none"}}}